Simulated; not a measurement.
{"formula": "Cs2MnAlS4", "space_group": "Fddd", "property": "refractive index and optical absorption", "method": {"name": "r²SCAN+rVV10 by independent particles, moved to HSE06's gap, without excitons, local fields, phonons or spin–orbit coupling", "program": "dft", "known_error": "We have no test on magnets, and in our tests on 54 other crystals with direct gaps over 1.2 eV, it missed the refractive index measured below the gap by 3% on average."}, "notes": ["HSE06 can hold up moments and open a false gap in a compound that is really a metal, as many with one d electron or a mixed valence are.", "The onsets share the error of HSE06's gap. In our tests on 44 magnetic insulators of 3d metals, HSE06 missed the measured gap, mostly an edge of absorption, by 0.7 eV on average, and was usually too wide.", "The remaining notes are on the crystal's structure and ground state.", "Without a U, the gap in r²SCAN+rVV10 of a compound with moments on an open d shell can be several times too narrow.", "r²SCAN+rVV10 can choose the wrong magnetic order, or give one to a crystal that really has none."], "caution": "Some of these results are doubtful; see the notes after them.", "values": {"refractive_index_at_long_wavelengths": 2.08, "electronic_permittivity": 4.34, "refractive_index_at_589_nm": 2.03, "refractive_index_at_589_nm_by_polarisation": {"along a": 2.33, "along b": 1.67, "along c": 2.09}, "birefringence_at_long_wavelengths": 0.233, "birefringence_at_589_nm": 0.682, "abbe_number": null, "onset_of_direct_absorption_at_1_per_μm_eV": 1.33, "onset_above_band_gap_eV": 0.05, "onset_of_direct_absorption_at_10_per_μm_eV": 2.75, "direct_absorption_at_589_nm_per_μm": 7.7, "efficiency_of_an_ideal_solar_cell_0.5_μm_thick_by_direct_absorption_percent": 23.1}, "structure": {"origin_choice": 2, "cell": {"a": 5.915, "b": 12.8, "c": 25.165}, "sites": [["Cs", "16g", 0.125, 0.125, 0.4482], ["Mn", "8a", 0.125, 0.125, 0.125], ["Al", "8b", 0.125, 0.125, 0.625], ["S", "32h", 0.1195, 0.2899, 0.9279]], "relaxed_in": "r²SCAN+rVV10", "starting_structure": "a calculated one from the Alexandria database"}, "ground_state": {"method": "r²SCAN+rVV10", "program": "dft", "energy_above_hull_meV_per_atom": 58, "magnetic_order": "antiferromagnetic"}, "notes_on_the_results": {"notes": ["Every transition is moved up by 0.83 eV, which makes the least direct gap 1.33 eV, as in HSE06. The band gap in HSE06 is 1.29 eV, and without phonons nothing is absorbed between the two.", "The transition across r²SCAN+rVV10's least direct gap is weak: its Kane energy 2|p|²/m is 0.02 eV, as a mean over polarisations (0.03 along a, 0.01 along b and 0.01 along c). That is summed over the 2 transitions within about 0.03 eV of the lowest. No transition at that point up to 3.0 eV higher has a mean Kane energy of 1 eV.", "Some polarisation reaches 1 per μm at 1.33 eV, and at 1.45 eV all of them do, a spread of 0.12 eV. By axis, it is first reached at 1.33 eV along a, 1.37 eV along b and 1.34 eV along c.", "Up to 8 eV, the mean ε₂, smoothed by 0.1 eV, has 5 peaks, of which the lowest in energy and the most prominent are 0.57 at 1.4 eV, 1.7 at 2.8 eV, 3.7 at 4.8 eV and 5.2 at 7.2 eV.", "Light of 589 nm lies above the direct gap, so the index there is the real part of a complex one, which we haven't tested and which can change fast with the wavelength. The mean index doesn't rise from 656 nm to 486, where it is 2.32 and 2.18, so it has no Abbe number.", "The mean indices, the absorption, its onsets and the efficiency are from n and k averaged over the three principal polarisations, whose permittivities are the eigenvalues of the complex tensor. The electronic permittivity is the mean of those eigenvalues in the static limit, and so needn't be the mean index squared. At 589 nm the three polarisations have indices of 1.66, 2.09 and 2.33, and coefficients 4πk/λ of 19, 2.3 and 2.2 per μm. Where the polarisations differ much, a real film or powder can be far from their mean, depending on its grains' size and orientation.", "Sunlight (AM1.5G) offers 36.2 mA/cm² above the band gap of 1.29 eV, of which a film 500 nm thick on a mirror, with no reflection at its front, absorbs 25.6. With only the radiative loss of a perfect absorber with that gap, a film's efficiency would be 23.1%. That is as uncertain as the absorption near the edge.", "The shift exceeds the gap that it corrects, so the strength of the absorption near the edge is uncertain. Where that absorption is strong, the index is uncertain too, even at long wavelengths. In a magnet one shift for all transitions is crude, and those within an ion's own shell, which colour many such crystals, are missing.", "The order of its spins splits polarisations that the given structure makes alike, so the spread of the onsets is unsure, and the birefringence may owe something to that order."]}, "run_times": {"this_property": ["HSE06 single point with band energies (32 atoms, 6 k-points, bands at 8 k-points, spin-polarised): 53 s on 32 vCPUs (AMD EPYC).", "r²SCAN+rVV10 single point with independent-particle optics (32 atoms, 60 k-points, 307 bands, k·p interpolation between the k-points, spin-polarised): 6.2 min on 16 vCPUs (Intel Xeon).", "r²SCAN+rVV10 single point with independent-particle optics (32 atoms, 60 k-points, 1 k-point for the optics, 70 empty bands, spin-polarised): 4.3 min on 16 vCPUs (Intel Xeon).", "Together these used 3.3 vCPU-hours."]}}